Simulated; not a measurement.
{"formula": "Cd4BeTe5", "space_group": "I-4", "property": "Pockels effect", "method": {"name": "r²SCAN perturbation theory for χ⁽²⁾, the Raman tensors and the Born charges, and r²SCAN+rVV10 finite displacements for the vibrations at Γ, in a clamped cell at 0 K and at low optical frequency", "program": "The DFT code, with our own scripts for combining those by Veithen, Gonze and Ghosez's formula", "known_error": "In our tests on ten bulk crystals with gaps over 1.5 eV in r²SCAN, a main entry was typically 16% from the measured one and 0.6 to 1.3 times it, but three or four times off against films of AlN and GaN, and other entries were rougher."}, "notes": ["r is in Voigt's notation, with x, y and z along a, b and c. Symmetry gives the entries that aren't listed, and all change sign in the inverted crystal.", "Each largest value is over all polarisations of the light and directions of the field. The field's sense, which isn't given, is the one that makes r positive, and its parts' signs follow that.", "A field E changes the refractive index n by −n³rE/2.", "The values leave out spin–orbit coupling.", "The remaining notes are on the crystal's structure and ground state.", "The gap in r²SCAN+rVV10 is typically 20 to 30% too narrow, by our tests.", "With spin–orbit coupling a gap in r²SCAN+rVV10 is usually too narrow, so it needn't be nearer the real one than the gap without."], "values": {"largest_r_pm_per_V": 5.05, "largest_n3r_pm_per_V": 103, "largest_n3r_over_the_permittivity_along_the_field_pm_per_V": 9.94, "of_the_largest_r": {"light_polarised": "at θ = 54° from z and φ = 26° from x", "field": "at θ = 56° from z and φ = 27° from x", "electrons_part_pm_per_V": 4.2, "ions_part_pm_per_V": 0.84, "clamped_permittivity_along_the_field": 10.4, "vibrations_that_give_most": [{"frequency_cm-1": 64, "part_pm_per_V": 0.46, "kinetic_energy": "54% on Cd and 44% on Te"}, {"frequency_cm-1": 138, "part_pm_per_V": 0.2, "kinetic_energy": "50% on Te and 49% on Cd"}, {"frequency_cm-1": 69, "part_pm_per_V": 0.19, "kinetic_energy": "50% on Cd and 48% on Te"}]}, "r_pm_per_V": {"r41": -3.49, "r63": -3.39, "r13": -2.69, "r51": -2.67}, "electrons_parts_pm_per_V": {"r41": -2.85, "r63": -2.88, "r13": -2.27, "r51": -2.24}, "ions_parts_pm_per_V": {"r41": -0.63, "r63": -0.51, "r13": -0.42, "r51": -0.43}, "refractive_indices_for_light_polarised": {"across c": 2.728, "along c": 2.742}}, "structure": {"cell": {"a": 9.977, "c": 6.362}, "sites": [["Cd", "8g", 0.1027, 0.2914, 0.4993], ["Be", "2a", 0, 0, 0], ["Te", "2c", 0, 0.5, 0.25], ["Te", "8g", 0.0872, 0.817, 0.7801]], "relaxed_in": "r²SCAN+rVV10", "starting_structure": "a calculated one, made by putting other elements into a structure from the Materials Project or the Crystallography Open Database and relaxing it with the learned potential PET-OMat"}, "ground_state": {"method": "r²SCAN+rVV10", "program": "dft", "energy_above_hull_meV_per_atom": 11, "magnetic_order": "none"}, "notes_on_the_results": {"notes": ["The electrons' response keeps r²SCAN's own gap, which is about 1.6 eV on its k-mesh, though a mesh can miss the band edges. The cell is clamped, as above its acoustic resonances, so the part that a piezoelectric strain adds is left out.", "The product n³r is largest for about the same light and field as r.", "The ratio of n³r to the clamped permittivity along the field is largest for about the same light and field as r."]}, "run_times": {"this_property": ["r²SCAN DFPT Raman tensors and χ⁽²⁾ with their ground state (10 atoms, 4×4×4 k-mesh, 8×8×8 k-mesh for the density and further k-points of its own for the field's response): 12 min on 16 vCPUs (AMD EPYC).", "r²SCAN+rVV10 finite-difference Γ-point phonons with their ground state (10 atoms, 45 k-points): 2.9 min on 4 vCPUs (AMD EPYC 9R45).", "r²SCAN DFPT permittivity and Born charges with their ground state (10 atoms, 45 k-points, 6×6×6 k-mesh for the density and further k-points of its own for the field's response): 5.7 min on 4 vCPUs (Intel Xeon 6975P-C).", "Together these used 3.7 vCPU-hours."]}}